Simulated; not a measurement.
{"reaction": "[Fe(C₂O₄)(H₂O)₄]⁺ + e⁻ ⇌ [Fe(C₂O₄)(H₂O)₄]", "what": "Reduction of Fe(III) with 1 × oxalate, at a net charge of +1, to Fe(II), with no proton", "ligand": {"name": "oxalate", "as_a_neutral_molecule": "C₂H₂O₄", "SMILES_without_its_movable_protons,_and_with_its_donors_numbered": "[O-:1]C(=[O:2])C([O-:3])=[O:4]"}, "about": "An equilibrium in water at 25 °C and infinite dilution, of the sort that decides what wet etches, cleans and polishes dissolve and keep in solution. A complex here has one central atom, and is given in its lowest form found, with whatever number of bound waters that has. Ions and ligands are crossed to fill series, so many of these species would really precipitate, polymerise or react further, or form too slowly to be seen, and none of that is considered.", "series": ["Reduction of M(III) with 1 × oxalate, at a net charge of +1, to M(II), with no proton", "Reduction of Fe(III) with 1 × L, at a net charge of +1, to Fe(II), with no proton", "Reduction of Fe(III) with n × oxalate, at a net charge of +3 − 2n, to Fe(II), with no proton", "Reduction of Fe(III) with 1 × oxalate, at a net charge of q, to Fe(II), with no proton"], "method": {"solvent": "There are two models of the water, both inside a continuum. The fuller one gives each solute 12 explicit outer waters, beyond any that are bound to its centre. The other has no outer waters. The continuum has no hydrogen bonds, and hydrates small or highly charged ions too weakly, so without outer waters a reaction that neutralises charge is often too favourable by many powers of ten.", "structures": "The learned potential OrbMol-v2, with a cheap continuum and corrections from DFT, searched the number of bound waters, the donors, the protons' places, the shape and the conformation. The lowest forms were then relaxed in B3LYP-D4 by PySCF, in C-PCM water with SMD's radii, with def2-SVP on H to F, def2-TZVP on heavier atoms (less the main groups' f functions), and diffuse functions on N, chalcogens and halogens. They were ranked by their free energy in ωB97M-V, the main method, less 8 kJ/mol for each bound water, which is our estimate of its gain from outer waters. The lowest was given outer waters, as were any close second and any likely form with one or two more bound waters, which may last only among outer ones. The lowest of those was then taken, by that method and the potential's vibrations, or by DFT's own where those were in doubt. It's used in every method. The model with no outer waters uses the form from which that cluster was begun, which needn't be its own lowest. Except under its clusters, a species is described below as it is with no outer waters.", "outer_waters": "The learned potential searched about 250 arrangements of the outer waters on that form, and B3LYP-D4 relaxed the whole of the likeliest cluster in which the solute keeps its protons and ligands. Its vibrations are from one-sided differences of DFT's forces, less the potential's estimate of their anharmonic error. A solute X has the chemical potential of X(H₂O)₁₂, less that of (H₂O)₁₂ at a twelfth of the liquid's concentration. One minimum so stands for the liquid's many arrangements. Bound waters may come off as it relaxes, which leaves more than 12 outer ones, and those further ones are subtracted at water's own chemical potential. The solute's conformation isn't searched again among the waters, so it may keep an inner hydrogen bond that they would really open. A free ligand, or an ion with only water's ligands, usually has the mean of two or three independent searches. Any CCSD(T) value with outer waters is ωB97M-V's, plus what CCSD(T) changes in the reaction without them, in which each proton is for this counted as H₃O⁺ less H₂O. There is none if a species has another form among the waters.", "free_energies": "All methods share the terms for nuclear motion: a rigid rotor with B3LYP-D4's unscaled harmonic vibrations, from differences of its forces, with Grimme's free-rotor entropy for modes under about 100 cm⁻¹. Small imaginary wavenumbers, which waters' nearly free turns often give, count as real. The terms include the spin's multiplicity and the symmetry number, which for a complex and its clusters is that of its donors on the nearest ideal polyhedron, halved if it's chiral and its ligand isn't. A linear complex has the whole molecule's, if that is larger. Other forms, conformers and orbital degeneracy aren't counted. Solutes are at 1 mol/L, and water is the pure liquid.", "stand_ins": "So it searched again, with a closed-shell element standing in for the centre, for the forms of [Fe(C₂O₄)(H₂O)₄]⁺. DFT relaxed both results with the real element, and the second was taken if it was clearly lower or a new form.", "energies": "Final energies are single points by PySCF, in the def2-TZVPD basis with density fitting, in SMD's continuum of water at 25 °C, with SMD18's radii for Br and I and at least 2 Å for each metal. Elements past Kr have def2's scalar-relativistic core potentials, and there is no other relativity, no spin–orbit coupling and no counterpoise correction. The second continuum is C-PCM, with 1.2 times the van der Waals radii (1.32 Å for H, and at least 2.4 Å for metals) and no surface tensions. The values in a vacuum are on the same structures. There most ions with two or more negative charges don't bind their last electrons, which only the basis holds in. Open shells are unrestricted. Several fillings of the centre's open shell were tried where its levels lie close.", "water": "With outer waters, a water molecule's chemical potential is the step from (H₂O)₁₂ to (H₂O)₁₃, by the means of about 16 searches of each. Without them, it's that of one molecule in the continuum, at 55.34 mol/L.", "protons": "With outer waters, the proton's chemical potential is calculated, as the step from (H₂O)₁₂ to H⁺(H₂O)₁₂. Without them it isn't calculated: its hydration free energy is −1112.5 kJ/mol, which Tissandier and colleagues derived from measurements (as given by Kelly, Cramer and Truhlar, J. Phys. Chem. B 111, 408).", "electrons": "The electron is at the standard hydrogen electrode, with H₂ gas at 1 bar calculated in the same method.", "properties": "Charges, spins and Wiberg's bond orders are of ωB97M-V's orbitals in SMD, in intrinsic atomic orbitals that are built on the free atoms' Hartree–Fock orbitals. The frontier levels are that calculation's too, where the lowest empty one is often a diffuse state, and the dipole is about the centre of mass.", "tests": "Of 464 species that were searched again with twice the starts, 13 came out over 14 kJ/mol lower with outer waters, which is 2.5 powers of ten in a constant, and 13 as much higher. The largest fall was 25 kJ/mol. Of 925 searches of outer waters on ions that had several, 1 ended over 25 kJ/mol above their middle one, or the lower of two. Such a stray is left out, but wouldn't be noticed in a complex with a ligand, which nearly always has only one. In 189 reactions with no outer waters, ωB97M-V/def2-QZVPPD was 2.9 kJ/mol from the main method on average (4.2% of their free energies' mean size). In 189 reactions with no outer waters, ωB97M-V by Psi4 was 0.9 kJ/mol from the main method on average (1.3% of their free energies' mean size).", "runs": "The runs below include those on rival forms, whose warnings needn't apply to the forms that are used."}, "results": [{"model": "with 12 outer waters", "equation": "[Fe(C₂O₄)(H₂O)₄]⁺ + e⁻ ⇌ [Fe(C₂O₄)(H₂O)₄]", "known_error": "Against 76 potentials that were measured, or follow from measured constants, ωB97M-V's values with 12 outer waters were 0.20 V off on average (34% of their mean size), with a mean error of +0.12. The other methods' average misses were: PBE0-D3(BJ) 0.19, r²SCAN-D4 0.31, CCSD(T) 0.08 (on 12). Between like-charged cases that differ only in the ion or the ligand, the 104 changes were off by 35% of their measured mean size, and 96% of the 83 of 0.2 V or more had the right sign. Within one oxidation state, the 46 changes were off by 14% of their measured mean size, and 100% of the 35 of 0.2 V or more had the right sign. The check of ωB97M-V, whose marks were 0.3 V, 50% and 85%, was passed. For the 4 with this case's charges, the mean error was +0.19. For the 5 with this ion, the mean error was +0.23, with a standard deviation of 0.18. Too few have this ligand to give an error for those.", "scatter": "Independent searches of one solute's outer waters scatter by about 6 kJ/mol, which here is a standard deviation of about 0.08 in the value.", "standard potential against the hydrogen electrode, in V": {"ωB97M-V": 0.81, "PBE0-D3(BJ)": 0.66, "r²SCAN-D4": 0.07}, "agreement": "The 3 methods agree in sign, and span 0.74, or 91% of ωB97M-V's value. They share the structures and the model of the water, whose errors aren't in that spread."}, {"model": "with no outer waters", "equation": "[Fe(C₂O₄)(H₂O)₄]⁺ + e⁻ ⇌ [Fe(C₂O₄)(H₂O)₄]", "known_error": "Against 76 potentials that were measured, or follow from measured constants, ωB97M-V's values with no outer waters were 0.47 V off on average (83% of their mean size), with a mean error of +0.43. The other methods' average misses were: PBE0-D3(BJ) 0.36, r²SCAN-D4 0.27, LC-ωPBE-D3(BJ) 0.44, CCSD(T) 0.29 (on 12). Between like-charged cases that differ only in the ion or the ligand, the 104 changes were off by 29% of their measured mean size, and 99% of the 83 of 0.2 V or more had the right sign. Within one oxidation state, the 46 changes were off by 18% of their measured mean size, and 100% of the 35 of 0.2 V or more had the right sign. The check of ωB97M-V, whose marks were 0.3 V, 50% and 85%, was missed. For the 4 with this case's charges, the mean error was +0.48. For the 5 with this ion, the mean error was +0.36, with a standard deviation of 0.45. Too few have this ligand to give an error for those.", "standard potential against the hydrogen electrode, in V": {"ωB97M-V": 1.22, "PBE0-D3(BJ)": 0.88, "r²SCAN-D4": 0.36, "LC-ωPBE-D3(BJ)": 1.19}, "agreement": "The 4 methods agree in sign, and span 0.86, or 70% of ωB97M-V's value. They share the structures and the model of the water, whose errors aren't in that spread.", "in_another_continuum": {"ωB97M-V in C-PCM": 1.37}}], "free_energy's_parts_kJ_per_mol, with H₂ as the reductant": {"ωB97M-V energy in a vacuum": 860.2, "ωB97M-V SMD solvation": 164.3, "the protons' cited hydration": -1112.5, "B3LYP-D4 nuclear motion, with spin and symmetry": -29.8, "total with no outer waters": -117.9, "ωB97M-V change to the model with outer waters": 39.7, "total with 12 outer waters": -78.2}, "species": [{"species": "[Fe(C₂O₄)(H₂O)₄]⁺", "spin": "sextet", "spins_tried": ["sextet"], "ωB97M-V_⟨S²⟩": 8.755, "coordination_number": 6, "shape": "octahedral", "opposite_each_other": ["H₂O and H₂O", "H₂O and carboxyl O of C₂O₄", "H₂O and carboxyl O of C₂O₄"], "bonds_to_the_centre": [{"donor": "carboxyl O of C₂O₄", "B3LYP-D4_lengths_Å": [1.952, 1.974], "ωB97M-V_bond_orders": [0.4, 0.37]}, {"donor": "H₂O", "B3LYP-D4_lengths_Å": [2.078, 2.083, 2.083, 2.086], "ωB97M-V_bond_orders": [0.21, 0.23, 0.23, 0.21]}], "ωB97M-V_charges_e": {"Fe": 1.95, "C₂O₄": -1.48, "H₂O, on average": 0.13}, "ωB97M-V_spin_on_the_centre": 4.35, "most_positive_proton": {"on": "O", "ωB97M-V_charge_e": 0.452, "B3LYP-D4_bond_length_Å": 0.973}, "ωB97M-V_levels_eV": {"highest filled": -10.288, "lowest empty": -1.857}, "ωB97M-V_dipole_D": 29.3, "ωB97M-V_SMD_solvation_energy_kJ_per_mol": -542.9, "B3LYP-D4_zero_point_energy_kJ_per_mol": 328.5, "symmetry_number": 2, "searched": {"relaxations by the learned potential": 880, "constitutions ranked by DFT": 101, "forms that DFT began to relax": 18}, "B3LYP-D4_harmonic_wavenumbers_cm⁻¹": "58 62 74 101 106 126 132 139 142 154 156 168 194 203 267 286 306 330 339 347 368 390 411 448 455 488 557 578 625 637 650 655 773 844 887 1246 1348 1571 1572 1574 1583 1717 1735 3721 3723 3727 3731 3798 3800 3803 3811", "B3LYP-D4_atoms_Å": "Fe 0.000 0.000 0.000; O -0.388 -0.881 -1.698; C -1.270 -1.836 -1.677; O -1.635 -2.492 -2.637; C -1.852 -2.085 -0.244; O -1.345 -1.292 0.647; O -2.692 -2.947 -0.044; O 1.611 -1.266 0.376; O -1.393 1.502 -0.379; O 1.422 1.344 -0.722; O 0.187 0.697 1.949; H 2.330 -0.923 0.935; H 2.034 -1.665 -0.405; H -1.600 1.662 -1.316; H -1.229 2.374 0.020; H 1.221 2.295 -0.728; H 2.349 1.250 -0.441; H 0.449 1.624 2.087; H -0.544 0.517 2.566", "its_clusters_with_outer_waters": [{"hydrogen_bonds_given_to_the_outer_waters": 8, "hydrogen_bonds_taken_from_them": 4, "ωB97M-V_charge_on_them_e": 0.52, "B3LYP-D4_bonds_to_the_centre_Å": {"carboxyl O of C₂O₄": [1.977, 2.025], "H₂O": [2.014, 2.02, 2.106, 2.108]}, "ωB97M-V_chemical_potential_less_that_with_no_outer_waters_kJ_per_mol": -50.6}], "the_first_cluster's_B3LYP-D4_atoms_Å": "Fe 0.000 0.000 0.000; O -0.389 -1.066 -1.619; C -1.027 -2.171 -1.469; O -1.197 -3.016 -2.343; C -1.574 -2.367 -0.017; O -1.218 -1.416 0.783; O -2.256 -3.339 0.277; O 1.648 -1.129 0.297; O -1.577 1.280 -0.566; O 1.246 1.389 -0.978; O 0.102 0.932 1.783; H 2.322 -0.867 0.986; H 2.126 -1.472 -0.519; H -1.763 1.209 -1.555; H -1.306 2.220 -0.426; H 0.828 2.286 -0.964; H 2.118 1.501 -0.504; H 0.553 1.819 1.841; H -0.702 0.953 2.379; O -1.899 1.109 -3.181; H -0.964 1.015 -3.485; H -2.217 1.934 -3.577; O 3.321 -0.361 2.206; H 4.106 -0.915 2.335; H 2.747 -0.497 3.013; O -0.208 3.619 -0.395; H -0.307 4.484 -0.819; H 0.297 3.758 0.438; O 1.386 3.271 1.785; H 1.593 3.723 2.617; H 2.240 2.931 1.424; O 2.854 -2.091 -1.838; H 2.255 -2.098 -2.629; H 3.615 -1.554 -2.106; O 3.369 1.842 0.588; H 4.256 2.092 0.290; H 3.480 1.080 1.208; O 1.710 -0.830 4.296; H 1.559 -0.053 4.855; H 0.804 -1.122 4.014; O 1.143 -2.049 -4.006; H 0.327 -2.424 -3.623; H 0.993 -1.077 -3.986; O -0.823 -1.637 3.578; H -0.896 -1.739 2.606; H -1.333 -0.814 3.730; O 0.801 0.742 -3.727; H 1.256 1.346 -4.333; H 1.123 0.974 -2.829; O -2.077 0.866 3.291; H -2.781 0.858 2.590; H -2.263 1.628 3.860; O -3.721 0.717 1.152; H -3.042 0.931 0.473; H -4.404 1.397 1.053"}, {"species": "[Fe(C₂O₄)(H₂O)₄]", "spin": "quintet", "spins_tried": ["quintet"], "ωB97M-V_⟨S²⟩": 6.006, "coordination_number": 6, "shape": "octahedral", "opposite_each_other": ["H₂O and H₂O", "H₂O and carboxyl O of C₂O₄", "H₂O and carboxyl O of C₂O₄"], "bonds_to_the_centre": [{"donor": "carboxyl O of C₂O₄", "B3LYP-D4_lengths_Å": [2.066, 2.137], "ωB97M-V_bond_orders": [0.22, 0.17]}, {"donor": "H₂O", "B3LYP-D4_lengths_Å": [2.164, 2.167, 2.188, 2.189], "ωB97M-V_bond_orders": [0.15, 0.15, 0.14, 0.14]}], "ωB97M-V_charges_e": {"Fe": 1.42, "C₂O₄": -1.76, "H₂O, on average": 0.08}, "ωB97M-V_spin_on_the_centre": 3.78, "most_positive_proton": {"on": "O", "ωB97M-V_charge_e": 0.434, "B3LYP-D4_bond_length_Å": 0.971}, "ωB97M-V_levels_eV": {"highest filled": -8.383, "lowest empty": 0.501}, "ωB97M-V_dipole_D": 29.46, "ωB97M-V_SMD_solvation_energy_kJ_per_mol": -378.6, "B3LYP-D4_zero_point_energy_kJ_per_mol": 320.3, "symmetry_number": 2, "searched": {"relaxations by the learned potential": 660, "constitutions ranked by DFT": 86, "forms that DFT began to relax": 11}, "other_forms": [{"form": "[Fe(C₂O₄)(H₂O)₅]", "spin": "quintet", "shape": "pentagonal bipyramidal", "donors": {"carboxyl O of C₂O₄": 2, "H₂O": 5}, "free_energy_above_it_with_no_outer_waters_kJ_per_mol": {"ωB97M-V": 26.2, "PBE0-D3(BJ)": 30.6, "r²SCAN-D4": 25.1, "LC-ωPBE-D3(BJ)": 33.4}}, {"form": "[Fe(C₂O₄)(H₂O)₃]", "spin": "quintet", "shape": "trigonal bipyramidal", "donors": {"carboxyl O of C₂O₄": 2, "H₂O": 3}, "free_energy_above_it_with_no_outer_waters_kJ_per_mol": {"ωB97M-V": 13.7, "PBE0-D3(BJ)": 8.3, "r²SCAN-D4": 13.3, "LC-ωPBE-D3(BJ)": 7.4}}], "B3LYP-D4_harmonic_wavenumbers_cm⁻¹": "44 50 53 68 86 97 107 110 113 119 132 140 154 166 208 218 261 282 286 306 323 335 341 346 356 482 492 502 506 518 525 576 770 857 894 1328 1437 1570 1578 1579 1582 1650 1660 3751 3756 3756 3757 3828 3831 3833 3833", "B3LYP-D4_atoms_Å": "Fe 0.000 0.000 0.000; O 1.003 1.239 -3.818; C 0.590 0.746 -2.757; O 0.937 1.089 -1.582; C -0.467 -0.419 -2.817; O -0.840 -0.866 -1.677; O -0.866 -0.825 -3.915; O 1.649 -1.434 0.110; O -1.095 -1.255 1.381; O 1.034 1.085 1.565; O -1.587 1.493 0.217; H 1.729 -1.971 0.915; H 2.540 -1.090 -0.061; H -1.729 -0.828 1.980; H -0.596 -1.879 1.932; H 1.999 0.977 1.586; H 0.878 2.043 1.594; H -2.088 1.508 1.048; H -1.342 2.417 0.047", "its_clusters_with_outer_waters": [{"hydrogen_bonds_given_to_the_outer_waters": 8, "hydrogen_bonds_taken_from_them": 6, "ωB97M-V_charge_on_them_e": 0.1, "B3LYP-D4_bonds_to_the_centre_Å": {"carboxyl O of C₂O₄": [2.118, 2.156], "H₂O": [2.125, 2.172, 2.185, 2.211]}, "ωB97M-V_chemical_potential_less_that_with_no_outer_waters_kJ_per_mol": -18.0}], "the_first_cluster's_B3LYP-D4_atoms_Å": "Fe 0.000 0.000 0.000; O 0.712 1.105 -3.914; C 0.411 0.525 -2.858; O 1.088 0.531 -1.784; C -0.922 -0.288 -2.765; O -1.226 -0.670 -1.592; O -1.583 -0.507 -3.796; O 1.140 -1.819 0.328; O -1.356 -0.614 1.516; O 1.514 1.056 1.169; O -1.024 1.960 0.009; H 0.815 -2.293 1.130; H 2.083 -1.597 0.490; H -1.671 0.122 2.088; H -1.027 -1.349 2.082; H 2.367 0.559 1.126; H 1.654 1.916 0.700; H -1.418 2.101 0.899; H -0.321 2.640 -0.091; O -1.842 -4.728 1.471; H -2.680 -4.230 1.280; H -2.108 -5.464 2.043; O -3.956 -1.926 -3.788; H -3.088 -1.455 -3.811; H -3.754 -2.834 -4.059; O 0.636 1.882 3.659; H 1.023 1.533 2.821; H 0.798 1.192 4.320; O -0.185 -2.871 2.481; H -0.774 -3.621 2.197; H 0.165 -3.105 3.353; O 3.802 0.616 -1.743; H 4.108 1.533 -1.675; H 2.817 0.683 -1.823; O -1.880 1.810 2.650; H -1.032 1.914 3.153; H -2.583 2.185 3.201; O 3.605 -0.594 0.667; H 3.846 -0.180 -0.203; H 4.433 -0.764 1.139; O 1.357 3.365 -0.286; H 1.545 4.249 0.061; H 1.634 3.380 -1.239; O -3.803 -1.478 -1.025; H -2.870 -1.184 -1.142; H -4.052 -1.745 -1.937; O -1.153 0.095 -6.470; H -1.245 -0.079 -5.506; H -1.909 -0.359 -6.871; O 2.033 3.395 -2.952; H 1.659 2.581 -3.363; H 2.991 3.320 -3.082; O -4.106 -3.327 0.922; H -3.984 -2.653 0.201; H -4.400 -2.820 1.694"}], "run_times": ["a search by a learned potential (OrbMol-v2, with a cheap continuum), with single points by B3LYP-D4 in C-PCM water in PySCF, 2 runs (22 atoms): 312 to 445 s each on 16 vCPUs (AMD EPYC, Intel Xeon).", "relaxation of the likeliest forms by B3LYP-D4 in C-PCM water, in PySCF, 5 runs (22 atoms): 498 to 1,527 s each on 16 vCPUs (AMD EPYC, Intel Xeon).", "a search by a learned potential (OrbMol-v2, with a cheap continuum), with single points and forces by B3LYP-D4 in C-PCM water in PySCF, 4 runs (22 to 25 atoms): 856 to 1,706 s each on 16 vCPUs (AMD EPYC, Intel Xeon).", "a search by a learned potential (OrbMol-v2, with a cheap continuum and a closed-shell stand-in for the centre), with single points and forces by B3LYP-D4 in C-PCM water in PySCF (22 atoms): 567 s on 16 vCPUs (AMD EPYC).", "a search by a learned potential (OrbMol-v2, with a cheap continuum), with single points by B3LYP-D4 in C-PCM water in PySCF (3 atoms): 18 s on 8 vCPUs (AMD EPYC).", "relaxation of the likeliest forms by B3LYP-D4 in C-PCM water, in PySCF (3 atoms): 17 s on 4 vCPUs (AMD EPYC).", "vibrations by B3LYP-D4 in C-PCM water, in PySCF, 2 runs (2 to 3 atoms): 5 to 7 s each on 4 vCPUs (AMD EPYC).", "def2-TZVPD single points in PySCF, in four functionals in SMD water, and in ωB97M-V also in C-PCM and a vacuum, 10 runs (2 to 22 atoms): 5 to 1,623 s each on 4 vCPUs (AMD EPYC, Intel Xeon).", "vibrations by B3LYP-D4 in C-PCM water, in PySCF, 4 runs (16 to 22 atoms): 358 to 991 s each on 16 vCPUs (AMD EPYC, Intel Xeon).", "a search of outer waters by a learned potential (OrbMol-v2, with a cheap continuum), 2 runs (55 atoms): 613 to 1,179 s each on 32 vCPUs (AMD EPYC, Intel Xeon).", "relaxation with outer waters by B3LYP-D4 in C-PCM water, in PySCF, 2 runs (55 atoms): 998 to 1,385 s each on 32 vCPUs (AMD EPYC).", "vibrations with outer waters by B3LYP-D4 in C-PCM water, in PySCF, 8 runs (55 atoms): 1,722 to 2,721 s each on 32 vCPUs (AMD EPYC, Intel Xeon).", "def2-TZVPD single points in PySCF, in three functionals in SMD water, 2 runs (55 atoms): 1,107 to 1,326 s each on 32 vCPUs (AMD EPYC).", "relaxation by B3LYP-D4 in C-PCM water, in PySCF (2 atoms): 17 s on 4 vCPUs (AMD EPYC)."]}